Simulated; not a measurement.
{"material": "amorphous Mg₀.₇Ti₀.₃O₁.₃ on GaN", "family": "amorphous insulators on GaN and silicon carbide", "design": {"channel": "GaN", "host": "Mg", "guest": "Ti", "share": 0.3, "nitrogen": 0}, "what": "one cell of amorphous Mg₀.₇Ti₀.₃O₁.₃", "formula": "Mg37Ti16O69", "method": "Quenched from the melt with the learned potential PET-MAD, which also gave the vibrations, and relaxed with its cell in r²SCAN (our DFT code). The gap with vibrations is from one snapshot, so its difference from the gap at rest is noisy. A gap is at Γ. It passes over one filled level for every 20 anions, and up to as many empty ones that are spread over fewer than ten atoms. The optical permittivity is from r²SCAN in VASP.", "check_against_measurements": {"summary": "Barriers for holes were compared with 18 photoemission values from three groups, mostly of simple oxides on GaN. A change of insulator within one group's values was 0.63 eV off, against 1.03 eV for predicting no change, but among the metal oxides alone it was hardly better than predicting no change. Barriers for electrons failed the same check (1.6 eV off, no better than no change), and oxynitrides, the interface's own dipole and the other properties are unchecked.", "properties": {"barrier for holes": {"bar": "missed, with an error in a change of 0.63 eV, where 0.5 was allowed and predicting no change gives 1.03", "least_change_taken_as_resolved": "0.65 eV"}}, "failed": {"barrier for electrons": "an error in a change of 1.63 eV, against a bar of 0.50 and 1.60 for predicting no change"}}, "known_limit": "Against 12 measured cases on GaN and SiC, ten of this method's conduction edges were within about 0.8 eV, as often high as low. MgO's was about 3 eV too low, and that of an oxide of Al and Ti 1.5 eV too high. So a change in the barrier for electrons between insulators was no better than predicting none.", "caveats": ["By our own rule, a cell is partly crystallised if its cations' strongest Bragg peak is over half a perfect crystal's. Glassy ones have 0.15 to 0.4 of it, and some lie between.", "The hybrid's gaps of these glasses can miss those of real films by about 2 eV either way. Silica's is 9.9 eV against a measured 8.9 (Afanas'ev and Stesmans, 2000), and MgO's barriers on GaN are 2.3 eV for holes and 0.1 for electrons, against a measured 1.2 and 2.8 (Supardan and colleagues, 2019)."], "quench_ps": 13.8, "partly_crystallised": false, "density_g_cm3": 3.266, "optical_permittivity_zz": 3.455, "gap_ev": {"r2scan": 3.838, "hse06": 5.115, "dielectric_dependent_pbe0": 6.285, "dielectric_dependent_pbe0_with_vibrations": 5.909}, "cations": {"Mg": {"anions_around": 4.973, "median_bond_angstrom": 2.046}, "Ti": {"anions_around": 5.312, "median_bond_angstrom": 1.916}}, "largest_force_left_ev_angstrom": 0.02, "structure_from_learned_potential": {"lattice_angstrom": [[11.194, 0.0, 0.0], [0.0, 11.194, 0.0], [0.0, 0.0, 11.194]], "sites_fractional": [["O", 0.4873, 0.8161, 0.5587], ["Ti", 0.8647, 0.7911, 0.0704], ["O", 0.534, 0.4207, 0.6325], ["Mg", 0.189, 0.4641, 0.4182], ["Ti", 0.9992, 0.0959, 0.9632], ["Mg", 0.5484, 0.2424, 0.6742], ["Mg", 0.0231, 0.9979, 0.2324], ["O", 0.5237, 0.3658, 0.9684], ["O", 0.8295, 0.1528, 0.5857], ["O", 0.126, 0.8485, 0.7968], ["Mg", 0.1625, 0.7141, 0.4049], ["Mg", 0.6009, 0.4938, 0.8035], ["Ti", 0.0884, 0.9573, 0.489], ["Mg", 0.1312, 0.8315, 0.9934], ["O", 0.8022, 0.2464, 0.9974], ["O", 0.6795, 0.581, 0.9372], ["Mg", 0.9456, 0.8701, 0.763], ["O", 0.6765, 0.3096, 0.7906], ["Mg", 0.8154, 0.3092, 0.68], ["O", 0.1441, 0.0178, 0.9615], ["O", 0.7861, 0.7907, 0.218], ["Mg", 0.2638, 0.5882, 0.8659], ["Mg", 0.5294, 0.1109, 0.2201], ["Ti", 0.648, 0.4759, 0.5222], ["Mg", 0.8999, 0.7869, 0.361], ["Mg", 0.9843, 0.1366, 0.6809], ["Mg", 0.3368, 0.9015, 0.5249], ["Ti", 0.3022, 0.1328, 0.3511], ["O", 0.2322, 0.0474, 0.4888], ["O", 0.6182, 0.0868, 0.9284], ["O", 0.6103, 0.6515, 0.7166], ["O", 0.8732, 0.6092, 0.3479], ["Mg", 0.2646, 0.2014, 0.5986], ["O", 0.6727, 0.0135, 0.1915], ["O", 0.4183, 0.488, 0.8205], ["O", 0.9184, 0.6355, 0.092], ["O", 0.5137, 0.7673, 0.075], ["Mg", 0.4789, 0.3493, 0.1427], ["O", 0.3484, 0.9991, 0.9113], ["O", 0.2022, 0.0905, 0.2318], ["O", 0.4373, 0.1986, 0.5398], ["O", 0.9444, 0.4579, 0.9375], ["Mg", 0.2909, 0.0763, 0.0668], ["Mg", 0.7783, 0.9681, 0.5852], ["Mg", 0.9747, 0.4623, 0.5529], ["Mg", 0.4416, 0.3319, 0.4251], ["O", 0.8623, 0.9832, 0.3194], ["Ti", 0.6963, 0.913, 0.3255], ["O", 0.992, 0.8865, 0.0895], ["O", 0.681, 0.0415, 0.4391], ["O", 0.4243, 0.0086, 0.3678], ["O", 0.2706, 0.3606, 0.6922], ["O", 0.1804, 0.8268, 0.5489], ["Ti", 0.3976, 0.8424, 0.9887], ["Mg", 0.7835, 0.1473, 0.1568], ["O", 0.4454, 0.994, 0.1153], ["Mg", 0.6079, 0.9316, 0.0533], ["Mg", 0.7197, 0.728, 0.8409], ["Ti", 0.8474, 0.1219, 0.4165], ["O", 0.624, 0.2487, 0.1427], ["O", 0.2223, 0.4175, 0.9236], ["O", 0.4317, 0.2044, 0.8039], ["O", 0.9701, 0.958, 0.6006], ["O", 0.331, 0.2593, 0.0425], ["O", 0.0596, 0.8594, 0.3561], ["Mg", 0.7136, 0.3695, 0.2545], ["O", 0.9594, 0.1295, 0.1217], ["O", 0.1561, 0.1071, 0.7142], ["O", 0.3231, 0.7397, 0.3308], ["O", 0.644, 0.5209, 0.1811], ["O", 0.3535, 0.7371, 0.879], ["O", 0.3617, 0.485, 0.4735], ["Mg", 0.1524, 0.6871, 0.6587], ["O", 0.8115, 0.2316, 0.3131], ["O", 0.104, 0.3503, 0.1659], ["O", 0.5392, 0.8819, 0.8532], ["Mg", 0.4647, 0.6987, 0.4236], ["Mg", 0.4128, 0.8682, 0.2423], ["O", 0.9882, 0.3234, 0.6735], ["O", 0.4179, 0.238, 0.2763], ["Mg", 0.4564, 0.7473, 0.7274], ["O", 0.3595, 0.9704, 0.694], ["O", 0.1041, 0.5848, 0.5241], ["O", 0.2751, 0.8274, 0.099], ["O", 0.0453, 0.2377, 0.9177], ["Ti", 0.9739, 0.5138, 0.2697], ["Mg", 0.2525, 0.6584, 0.1717], ["Mg", 0.0799, 0.3823, 0.8088], ["O", 0.2299, 0.2751, 0.4176], ["Ti", 0.4832, 0.0249, 0.7989], ["Mg", 0.9593, 0.32, 0.0557], ["Mg", 0.733, 0.9816, 0.8392], ["Mg", 0.5526, 0.5979, 0.0557], ["O", 0.5716, 0.8049, 0.3116], ["O", 0.0968, 0.5735, 0.7871], ["O", 0.9168, 0.7348, 0.8837], ["Ti", 0.6519, 0.2463, 0.9506], ["Mg", 0.6593, 0.7505, 0.5816], ["O", 0.3203, 0.633, 0.673], ["O", 0.7667, 0.827, 0.466], ["Mg", 0.0758, 0.2529, 0.3181], ["O", 0.0186, 0.111, 0.4092], ["O", 0.7959, 0.454, 0.581], ["O", 0.9074, 0.0379, 0.8333], ["Ti", 0.3791, 0.3368, 0.8805], ["O", 0.615, 0.3749, 0.403], ["Mg", 0.6941, 0.6524, 0.2928], ["Ti", 0.0104, 0.6053, 0.9286], ["O", 0.8707, 0.4175, 0.1775], ["O", 0.1298, 0.5854, 0.2762], ["Ti", 0.367, 0.4813, 0.6408], ["Mg", 0.5258, 0.0484, 0.5145], ["O", 0.1507, 0.6465, 0.0086], ["O", 0.7676, 0.8565, 0.718], ["Mg", 0.7932, 0.5134, 0.05], ["Ti", 0.2184, 0.9845, 0.7955], ["Ti", 0.2357, 0.3878, 0.0838], ["O", 0.352, 0.4938, 0.1355], ["O", 0.0141, 0.4037, 0.3886], ["O", 0.7472, 0.8612, 0.9748], ["O", 0.5978, 0.0616, 0.6829], ["O", 0.6201, 0.6196, 0.4545]]}, "structure_after_r2scan": {"lattice_angstrom": [[11.323, -0.05, 0.045], [-0.05, 11.009, 0.161], [0.045, 0.161, 11.298]], "sites_fractional": [["O", 0.4725, 0.7961, 0.5539], ["Ti", 0.8721, 0.7982, 0.0849], ["O", 0.5376, 0.418, 0.6212], ["Mg", 0.1851, 0.4616, 0.4164], ["Ti", 0.0056, 0.1164, 0.9745], ["Mg", 0.5451, 0.2441, 0.6768], ["Mg", 0.024, 0.0024, 0.2434], ["O", 0.5332, 0.3637, 0.9693], ["O", 0.8298, 0.1455, 0.5929], ["O", 0.1397, 0.8699, 0.7982], ["Mg", 0.1604, 0.7164, 0.397], ["Mg", 0.6031, 0.4962, 0.8053], ["Ti", 0.0906, 0.9563, 0.492], ["Mg", 0.1085, 0.8605, 0.9819], ["O", 0.8108, 0.21, 0.9967], ["O", 0.664, 0.5932, 0.9404], ["Mg", 0.9556, 0.877, 0.7704], ["O", 0.6786, 0.306, 0.7967], ["Mg", 0.8164, 0.3047, 0.6856], ["O", 0.1513, 0.0416, 0.9633], ["O", 0.7962, 0.7921, 0.2341], ["Mg", 0.2675, 0.5734, 0.8522], ["Mg", 0.5321, 0.1099, 0.2192], ["Ti", 0.6499, 0.4641, 0.5107], ["Mg", 0.896, 0.7727, 0.3823], ["Mg", 0.9897, 0.1348, 0.6798], ["Mg", 0.3387, 0.9036, 0.529], ["Ti", 0.3024, 0.1318, 0.348], ["O", 0.2316, 0.0503, 0.4906], ["O", 0.6173, 0.078, 0.9264], ["O", 0.6076, 0.6559, 0.714], ["O", 0.8683, 0.5967, 0.3553], ["Mg", 0.2604, 0.2076, 0.584], ["O", 0.6699, 0.0105, 0.1911], ["O", 0.424, 0.4681, 0.8018], ["O", 0.9245, 0.6401, 0.106], ["O", 0.4954, 0.767, 0.0878], ["Mg", 0.4715, 0.3428, 0.1376], ["O", 0.3555, 0.9926, 0.9142], ["O", 0.2036, 0.0883, 0.233], ["O", 0.4327, 0.2095, 0.5402], ["O", 0.9138, 0.4774, 0.9398], ["Mg", 0.2943, 0.0819, 0.0686], ["Mg", 0.7533, 0.9747, 0.6047], ["Mg", 0.9667, 0.4541, 0.5375], ["Mg", 0.4376, 0.3382, 0.416], ["O", 0.8573, 0.9986, 0.3124], ["Ti", 0.7012, 0.9164, 0.3302], ["O", 0.987, 0.9109, 0.0982], ["O", 0.6793, 0.0452, 0.4395], ["O", 0.4227, 0.0064, 0.3756], ["O", 0.2489, 0.3739, 0.6533], ["O", 0.1848, 0.8204, 0.5426], ["Ti", 0.3842, 0.8294, 0.986], ["Mg", 0.7976, 0.1368, 0.172], ["O", 0.4391, 0.9945, 0.124], ["Mg", 0.5988, 0.9249, 0.06], ["Mg", 0.6848, 0.7478, 0.8441], ["Ti", 0.8486, 0.1244, 0.4228], ["O", 0.6291, 0.2484, 0.137], ["O", 0.2361, 0.3979, 0.8983], ["O", 0.4305, 0.1972, 0.8038], ["O", 0.986, 0.959, 0.6106], ["O", 0.3321, 0.2655, 0.0465], ["O", 0.0486, 0.8581, 0.3637], ["Mg", 0.7103, 0.3691, 0.2492], ["O", 0.9771, 0.1523, 0.1378], ["O", 0.1633, 0.1306, 0.716], ["O", 0.3215, 0.7357, 0.3185], ["O", 0.6439, 0.5274, 0.1798], ["O", 0.3681, 0.7091, 0.8853], ["O", 0.3665, 0.4992, 0.4627], ["Mg", 0.1504, 0.6753, 0.6481], ["O", 0.8096, 0.2363, 0.3202], ["O", 0.1069, 0.3629, 0.153], ["O", 0.5386, 0.8673, 0.8519], ["Mg", 0.4452, 0.673, 0.4251], ["Mg", 0.425, 0.8657, 0.2513], ["O", 0.9866, 0.3211, 0.6674], ["O", 0.424, 0.2345, 0.2759], ["Mg", 0.4505, 0.7389, 0.7249], ["O", 0.3626, 0.9703, 0.696], ["O", 0.096, 0.5809, 0.5178], ["O", 0.2485, 0.8101, 0.0717], ["O", 0.0408, 0.2608, 0.9184], ["Ti", 0.9702, 0.515, 0.2655], ["Mg", 0.2533, 0.6535, 0.1706], ["Mg", 0.1063, 0.3676, 0.7789], ["O", 0.2331, 0.2788, 0.4033], ["Ti", 0.4904, 0.0151, 0.7984], ["Mg", 0.9521, 0.3344, 0.0526], ["Mg", 0.764, 0.9919, 0.8712], ["Mg", 0.5347, 0.5944, 0.0602], ["O", 0.5791, 0.806, 0.3161], ["O", 0.0958, 0.5776, 0.7927], ["O", 0.9663, 0.7616, 0.9162], ["Ti", 0.6598, 0.237, 0.9573], ["Mg", 0.64, 0.7396, 0.5638], ["O", 0.3144, 0.6255, 0.6745], ["O", 0.7666, 0.832, 0.4814], ["Mg", 0.0764, 0.2494, 0.2969], ["O", 0.0191, 0.1099, 0.409], ["O", 0.7936, 0.4423, 0.5741], ["O", 0.9297, 0.0443, 0.8445], ["Ti", 0.393, 0.3248, 0.8916], ["O", 0.6112, 0.3667, 0.3939], ["Mg", 0.6884, 0.6538, 0.2906], ["Ti", 0.0165, 0.6, 0.937], ["O", 0.8648, 0.4201, 0.1736], ["O", 0.1251, 0.5887, 0.2757], ["Ti", 0.3679, 0.4781, 0.6326], ["Mg", 0.5243, 0.0667, 0.5061], ["O", 0.1614, 0.574, 0.0199], ["O", 0.7796, 0.8725, 0.7462], ["Mg", 0.782, 0.5323, 0.0544], ["Ti", 0.2277, 0.0045, 0.7976], ["Ti", 0.2288, 0.4136, 0.0651], ["O", 0.3635, 0.498, 0.1239], ["O", 0.0152, 0.3959, 0.3782], ["O", 0.7474, 0.8557, 0.9924], ["O", 0.5919, 0.0609, 0.6731], ["O", 0.6139, 0.6118, 0.4474]]}, "run_times": ["r²SCAN and HSE06 on the channel's crystal in our DFT code (4 atoms): 11 s on 16 vCPUs (Intel Xeon).", "melt, quench and vibrations of the glass with PET-MAD, 6 runs (122 atoms): 1,985 to 2,418 s each on 4 vCPUs (AMD EPYC).", "r²SCAN relaxation of the glass in our DFT code, 6 runs (122 atoms): 182 to 402 s each on 16 vCPUs (Intel Xeon).", "levels of the glass in our DFT code, once with HSE06 and twice with dielectric-dependent PBE0, 6 runs (122 atoms): 478 to 880 s each on 16 vCPUs (Intel Xeon).", "melt and quench of the insulator on the channel with PET-MAD, 10 runs (301 atoms): 1,250 to 1,647 s each on 16 vCPUs (AMD EPYC).", "r²SCAN relaxation of the stack in our DFT code, 10 runs (391 atoms): 407 to 955 s each on 16 vCPUs (Intel Xeon)."]}